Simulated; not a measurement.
{"formula": "CaSb2O4", "space_group": "C2/m", "property": "large polarons", "method": {"name": "r²SCAN+rVV10, by Fröhlich's model and Feynman's solution of it, from the band masses, the Born charges and the vibrations at Γ, with the response to a field in r²SCAN", "program": "dft", "known_error": "In our tests on six simple semiconductors and halides, the electrons' coupling lay within 20% of the value that follows from measurements in five (listed by Devreese, arXiv:cond-mat/0004497) and was half of it in CuCl (whose measured phonon we took from memory), and holes, edges of d or f bands and compounds of Pb, Bi or Po weren't tested."}, "notes": ["Spin–orbit coupling is left out. Where an edge is made of the levels of Sb, other than s levels, it can change that carrier's mass severalfold, and the other values change with the mass.", "Masses are in electron masses, at the polar phonons' energy from each band edge, and α is the Fröhlich coupling. The model leaves out short-range forces, which can trap a carrier whatever its α.", "Here k is in the reciprocal vectors of the cell that is given.", "The remaining notes are on the crystal's structure and ground state.", "The gap in r²SCAN+rVV10 is typically 20 to 30% too narrow, by our tests."], "caution": "The crystal's structure or ground state is in some doubt; see the notes after the results.", "values": {"electron_frohlich_coupling": 2.31, "electron_polaron_binding_meV": 145, "electron_polaron_mass_m_e": 1.9, "hole_frohlich_coupling": 2.98, "hole_polaron_binding_meV": 187, "hole_polaron_mass_m_e": 3.2, "mean_longitudinal_polar_phonon_meV": 61}, "structure": {"cell": {"a": 18.975, "b": 4.083, "c": 5.958, "beta": 96.84}, "sites": [["Ca", "4i", 0.2413, 0, 0.2537], ["Sb", "4i", 0.0986, 0, 0.8411], ["Sb", "4i", 0.4127, 0, 0.708], ["O", "4i", 0.1007, 0, 0.1866], ["O", "4i", 0.2, 0, 0.8623], ["O", "4i", 0.3137, 0, 0.5929], ["O", "4i", 0.4046, 0, 0.0474]], "relaxed_in": "r²SCAN+rVV10", "starting_structure": "a guess, made by putting other elements into another crystal's structure, and relaxing or resizing it with learned potentials"}, "ground_state": {"method": "r²SCAN+rVV10", "program": "dft", "energy_above_hull_meV_per_atom": 16, "magnetic_order": "none"}, "notes_on_the_results": {"notes": ["ε∞ is 4.35 and ε₀ is 13.8, and 1/ε∞ − 1/ε₀, as a mean over directions, is 0.147. The longitudinal polar modes that screen most lie between 36 and 91 meV.", "Electrons, at a point near k = (0.05, 0.41, −0.49): the conductivity mass is 1.1, and α uses ⟨√m⟩² = 1.1. Summed over the polar modes, α is 2.31, and with a mean phonon of 61 meV the length √(ħ/2mω) is 7.6 Å. The polaron is bound by 145 meV, and its mass is 1.9. With the band's anisotropy, the coupling adds to the polaron's mass, to first order, as α = 2.74 would in a round band. By direction and band, the masses run from about 0.68 to 5.5 or more, so one mass stands for them only roughly. Another valley at the zone-boundary point k = (0, 0, 0.5), 0.12 eV further from the gap, is left out.", "Holes, at the zone-boundary point k = (1, 0, 0): the conductivity mass is 1.4, and α uses ⟨√m⟩² = 1.9. Summed over the polar modes, α is 2.98, and with a mean phonon of 60 meV the length √(ħ/2mω) is 5.8 Å. The polaron is bound by 187 meV, and its mass is 3.2. With the band's anisotropy, the coupling adds to the polaron's mass, to first order, as α = 3.92 would in a round band. By direction and band, the masses run from about 0.66 to 6.0 or more, so one mass stands for them only roughly. So heavy a carrier, with so short a length, may really be a small polaron, which this model doesn't describe.", "Each band within 0.12 eV of an edge is calculated out to 0.4 Å⁻¹ from it, and interpolated smoothly between the calculated directions. The conductivity mass is from the carriers' mean squared speed in those bands, by Boltzmann's weights. Their kT is set to two fifths of the phonons' energy, so that a parabolic band's current would be carried at that energy.", "For the coupling and the range of masses, a band is taken as a parabola in each direction, which understates α and the polaron's mass where it flattens further out. Where it doesn't reach the phonons' energy, the parabola is fitted where it comes nearest to that, and is rough. In the coupling, a split-off band counts by its Boltzmann factor at 300 K, or is left out if it's over 0.04 eV away and flat in some direction. A polaron's mass is the conductivity mass times the factor that Feynman's whole solution gives for the ellipsoid that best fits its band.", "The remaining notes are on the crystal's structure and ground state.", "Learned potentials relaxed some other structures of this formula and put them higher, and DFT didn't calculate them, so one may still be lower."]}, "run_times": {"this_property": ["r²SCAN+rVV10 finite-difference Γ-point phonons with their ground state (14 atoms, 48 k-points): 40 s on 16 vCPUs (AMD EPYC).", "r²SCAN DFPT permittivity and Born charges with their ground state (14 atoms, 48 k-points, further k-points of its own for the field's response): 22 s on 16 vCPUs (Intel Xeon).", "r²SCAN+rVV10 single point with band energies, 2 runs (14 atoms, 48 k-points): 20 s (bands at 393 k-points) and 32 s (bands at 105 k-points) on 16 vCPUs (Intel Xeon).", "r²SCAN+rVV10 single point with band energies, 4 runs (14 atoms, 48 k-points): from 5 s (bands at 1 k-point) to 6 s (bands at 27 k-points) on 4 vCPUs (AMD EPYC), summing to 23 s.", "Together these used 32 vCPU-minutes."]}}